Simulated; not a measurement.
{"formula": "Ca2NbMoO6", "space_group": "C2/m", "property": "band gap", "method": {"name": "HSE06, without phonons or spin–orbit coupling", "program": "dft", "known_error": "In our one test on a magnet of a 4d or 5d metal HSE06's gap was about 2 eV wider than the measured one, and in 44 magnetic insulators of 3d metals it missed by 0.7 eV on average."}, "notes": ["Whether the gap is direct is judged in the zone of the magnetic cell, which is twice as large as the crystal's primitive cell and folds its bands.", "An atomic sphere holds only a third to three quarters of a 4d or 5d ion's spin.", "The remaining notes are on the crystal's structure and ground state.", "A non-collinear magnetic order, of which none was calculated, may be lower.", "The gap in r²SCAN+U may be too narrow, but a U on Mo or W can also open a gap in a crystal that is really a metal.", "r²SCAN+U can choose the wrong magnetic order, or give one to a crystal that really has none."], "caution": "Some of these results are doubtful; see the notes after them.", "structure": {"cell": {"a": 9.619, "b": 5.617, "c": 5.599, "beta": 125.11}, "sites": [["Ca", "4i", 0.2505, 0, 0.772], ["Nb", "2a", 0, 0, 0], ["Mo", "2d", 0, 0.5, 0.5], ["O", "4i", 0.2403, 0, 0.3474], ["O", "8j", 0.0598, 0.2451, 0.8186]], "relaxed_in": "r²SCAN+U (U = 2.7 eV on Mo)", "starting_structure": "a calculated one from the Alexandria database"}, "values": {"band_gap_eV": 1.85, "gap_type": "indirect", "least_direct_gap_eV": 2.11, "sizes_of_the_largest_moments_within_atomic_spheres_μB": {"Mo": 1.6}}, "ground_state": {"method": "r²SCAN+U", "program": "dft", "energy_above_hull_meV_per_atom": 0, "band_gap_eV": 1.94, "magnetic_order": "antiferromagnetic"}, "notes_on_the_results": {"notes": ["HSE06 can hold up moments and open a false gap in a compound of a 4d or 5d metal that is really a metal, as many ruthenates and molybdates are."]}, "run_times": {"this_property": ["HSE06 single point with band energies (20 atoms, 36 k-points, bands at 7 k-points, spin-polarised): 63 s on 16 vCPUs (AMD EPYC).", "PBEsol+U single point (20 atoms, 12 k-points, spin-polarised): 11 s on 4 vCPUs (AMD EPYC).", "HSE06 single point (20 atoms, 36 k-points, spin-polarised): 3.5 min on 16 vCPUs (AMD EPYC).", "Together these used 74 vCPU-minutes."]}}